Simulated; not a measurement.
{"formula": "InGeIrO6", "space_group": "P-31c", "property": "electric field gradients and quadrupole couplings", "method": {"name": "r²SCAN", "program": "dft", "known_error": "These runs use the DFT code's usual PAW data, as the ground state did."}, "notes": ["The gradients are for atoms at rest. Vzz is the tensor's principal value of largest size. A coupling is the size of eQVzz/h, for the isotope's tabulated quadrupole moment Q (Stone, IAEA, INDC(NDS)-0833, 2021).", "Spin–orbit coupling is left out, which can move the gradients at and beside In and Ir. In our tests it moved some heavy elements' by next to nothing, and Bi's in Bi₂Se₃ by over half.", "The gradients are those of the magnetic state, whose order, uneven filling of the orbitals or slight distortion can give a site a gradient or an asymmetry that the structure's symmetry forbids. Where it makes a site's atoms differ, the largest is given. An NQR line leaves out the hyperfine field of that order, which would split it.", "The gradient at Ir depends on how its open d shell is filled, which spin–orbit coupling, left out here, can change. In our tests on four salts of Fe with nearly degenerate d orbitals, the splittings were mostly 1.6 to 3 times too large.", "The remaining notes are on the crystal's structure and ground state.", "The magnetic orders were compared without spin–orbit coupling, which is strong on Ir, and can change which is lowest.", "r²SCAN can choose the wrong magnetic order, or give one to a crystal that really has none."], "caution": "The crystal's structure or ground state is in some doubt; see the notes after the results.", "structure": {"cell": {"a": 5.054, "c": 9.058}, "sites": [["In", "2b", 0, 0, 0], ["Ge", "2c", "1/3", "2/3", 0.25], ["Ir", "2d", "2/3", "1/3", 0.25], ["O", "12i", 0.0095, 0.3615, 0.1367]], "relaxed_in": "r²SCAN", "starting_structure": "a calculated one from the Alexandria database"}, "values": {"sites": {"In": {"Vzz_1e21_V_per_m2": -2.2, "asymmetry": 0.0, "isotope": "115In", "quadrupole_coupling_size_MHz": 41.1, "highest_NQR_line_MHz": 6.85}, "Ge": {"Vzz_1e21_V_per_m2": 2.37, "asymmetry": 0.0, "isotope": "73Ge", "quadrupole_coupling_size_MHz": 11.2, "highest_NQR_line_MHz": 1.87}, "Ir": {"Vzz_1e21_V_per_m2": 8.17, "asymmetry": 0.0, "Vzz_axis": "along c", "isotope": "191Ir", "quadrupole_coupling_size_MHz": 161, "highest_NQR_line_MHz": 80.6}, "O": {"Vzz_1e21_V_per_m2": -8.53, "asymmetry": 0.33, "isotope": "17O", "quadrupole_coupling_size_MHz": 5.28, "highest_NQR_line_MHz": 1.55}}}, "ground_state": {"method": "r²SCAN", "program": "dft", "energy_above_hull_meV_per_atom": 37, "magnetic_order": "antiferromagnetic"}, "notes_on_the_results": {"notes": ["By Löwdin's projections in the DFT code, Ir's d orbitals hold 6.78 electrons, and dxy + dx²−y² − (dxz + dyz)/2 − dz² is −0.06, with z along the axis of Vzz. These counts move charge from anions to cations, so they compare only between sites with like neighbours, and to about 0.03 electron. A positive imbalance makes Vzz more positive, but uneven p orbitals, which aren't counted, often outweigh it.", "The gradient at Ir is less sure than the known error says.", "The remaining notes are on the crystal's structure and ground state.", "Without a U, the gap in r²SCAN of a compound with moments on an open d shell can be several times too narrow.", "By the formula's charges, its Ir has four 5d electrons, and in an octahedron spin–orbit coupling usually leaves such an ion with no moment (J = 0). So the real crystal may well have no moments on Ir, and no order of them. In our tests K₂OsBr₆ and Ba₂YIrO₆ kept their moments even with the coupling, though both are really non-magnetic (Warzanowski et al., doi:10.1103/PhysRevB.108.125120, 2023; and Hammerath et al., arXiv:1707.06027, 2017).", "We don't give the band gap with spin–orbit coupling, which is in doubt."]}, "run_times": {"this_property": ["r²SCAN single point with electric field gradients (18 atoms, 600 k-points, spin-polarised): 5.5 min on 4 vCPUs (Intel Xeon).", "r²SCAN single point (18 atoms, 600 k-points, spin-polarised): 50 s on 16 vCPUs (AMD EPYC).", "Together these used 35 vCPU-minutes."]}}